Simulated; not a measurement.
{"material": "monolayer antimonene on TiN(110)", "family": "contacts to monolayer semiconductors", "design": {"channel": "antimonene", "contact": "TiN", "face": "(110)"}, "system": "monolayer antimonene on TiN(110)", "channel": "antimonene", "contact": "TiN", "contact_structure": "rock salt", "contact_face": "(110)", "method": "One unstrained sheet on a slab of the contact, relaxed in r²SCAN+rVV10 by our DFT code, with 0.1 eV of Gaussian smearing, from a structure that the learned potential PET-MAD had chosen and relaxed. The free sheet's HSE06 band edges, with spin–orbit shifts from r²SCAN in VASP, are placed by the electrostatic potential at the sheet's innermost atoms. The values are the cells' weighted mean.", "check_against_measurements": {"summary": "Against published spectra of 18 monolayers on clean conductors (such as those of Bruix et al.), hole barriers were 0.20 eV off (root mean square, and 0.64 at worst), and the change from one channel to another 0.13 eV off, while three monolayer transistors' electron barriers (Xing et al. and Liu et al.) were 0.16 to 0.63 eV under the calculated ones. The change from one contact to another is much less sure: in those spectra it was 0.23 eV off, no better than predicting no change (0.20), and in devices, mostly of thicker flakes that were calculated as one sheet, it was 0.34 eV off against 0.42, a gain that rests on one laboratory's series, with only 5 of 14 large calculated changes measured at half their size or more. One more measured contact gave no result, as its relaxation didn't settle. A later comparison, with one spectrum each of MoSSe, WSSe, PtTe₂, phosphorene, arsenene and PbI₂ (such as that of Sakano et al.), was worse: their hole barriers were 0.38 eV off (0.73 for phosphorene), and a change of channel 0.41 eV, against 0.73 for predicting none. Beyond those, only the dichalcogenides of Mo and W, PtSe₂, InSe and GaSe were compared. The other properties, the metallic compounds and most of the other contacts weren't.", "properties": {"electron barrier": {"bar": "missed, with an error of 0.23 eV in a change of contact in spectra, against 0.20 for predicting no change, though it met the bar in devices and, over all the spectra, for a change of channel", "least_change_taken_as_resolved": "0.45 eV"}, "hole barrier": {"bar": "missed, with an error of 0.23 eV in a change of contact in spectra, against 0.20 for predicting no change, though it met the bar in devices and, over all the spectra, for a change of channel", "least_change_taken_as_resolved": "0.45 eV"}}, "failed": {"a barrier's change between two contacts, against spectra": "an error in a change of 0.23 eV, against a bar of 0.40 and 0.20 for predicting no change, though it beat that against devices"}}, "limits": "This is an ideal, clean and static contact to an undoped sheet, unlike a metal that is evaporated straight onto one. The free sheet's edges are moved rigidly, which leaves out the contact's screening of the gap and the mixing of their states. Barriers read from transistors can be far lower. Only pure Fe, Co and Ni have spin, and no charge density wave is looked for, though a contact's free top layer can relax into one. The sheet can shift one thin slab's work function by up to about 0.3 eV.", "caution": "Some of these results are doubtful; see the notes after them.", "definitions": "The electron barrier is the sheet's conduction edge less the Fermi level, and the hole barrier the Fermi level less its valence edge. The spacing is between the two facing planes of atoms. The work of separation parts the two without letting either relax.", "free_sheet": {"structure": "buckled honeycomb", "lattice_A": [4.071, 4.071], "ionisation_energy_eV": 4.9, "electron_affinity_eV": 3.431}, "values": {"electron_barrier_eV": 0.75, "hole_barrier_eV": 0.719, "work_function_of_slab_underside_eV": 3.06, "vacuum_level_change_on_adding_sheet_eV": 0.908, "rigid_work_of_separation_J_per_m2": 2.201, "spacing_between_outer_planes_A": 2.451}, "cells": [{"contact_thickness": "6 planes", "contact_strains": [0.0115, -0.0365], "area_A2": 86.1, "weight": 0.5, "values": {"electron_barrier_eV": 0.78, "hole_barrier_eV": 0.689, "work_function_of_slab_underside_eV": 3.026, "vacuum_level_change_on_adding_sheet_eV": 0.956, "rigid_work_of_separation_J_per_m2": 2.179, "spacing_between_outer_planes_A": 2.449}, "largest_force_eV_per_A": 0.048, "structure_from_learned_potential": {"cell_A": [[4.071, 0.0, 0.0], [0.0, 21.152, 0.0], [0.0, 0.0, 25.87]], "symbols": ["Sb", "Sb", "Sb", "Sb", "Sb", "Sb", "Sb", "Sb", "Sb", "Sb", "Sb", "Sb", "Ti", "Ti", "Ti", "Ti", "Ti", "Ti", "Ti", "N", "N", "N", "N", "N", "N", "N", "Ti", "Ti", "Ti", "Ti", "Ti", "Ti", "Ti", "N", "N", "N", "N", "N", "N", "N", "Ti", "Ti", "Ti", "Ti", "Ti", "Ti", "Ti", "N", "N", "N", "N", "N", "N", "N", "Ti", "Ti", "Ti", "Ti", "Ti", "Ti", "Ti", "N", "N", "N", "N", "N", "N", "N", "Ti", "Ti", "Ti", "Ti", "Ti", "Ti", "Ti", "N", "N", "N", "N", "N", "N", "N", "Ti", "Ti", "Ti", "Ti", "Ti", "Ti", "Ti", "N", "N", "N", "N", "N", "N", "N"], "positions_A": [[4.116, 16.254, 16.816], [6.163, 16.023, 18.733], [4.079, 19.508, 16.935], [6.116, 19.416, 18.836], [4.087, 22.676, 16.888], [6.122, 22.817, 18.87], [4.099, 25.854, 16.875], [6.13, 25.829, 18.799], [3.509, 29.011, 16.917], [5.47, 30.515, 18.233], [4.408, 33.174, 17.145], [6.422, 34.139, 18.859], [0.003, -0.013, 14.454], [-0.001, 3.03, 14.442], [-0.018, 6.058, 14.42], [0.001, 9.031, 14.396], [0.013, 12.09, 14.352], [0.009, 15.118, 14.359], [0.006, 18.108, 14.453], [2.041, 18.115, 14.434], [2.04, -0.008, 14.44], [2.036, 3.029, 14.434], [2.019, 6.056, 14.433], [2.01, 9.074, 14.414], [2.064, 12.08, 14.426], [2.046, 15.095, 14.408], [2.04, 19.634, 13.096], [2.036, 1.51, 13.096], [2.029, 4.54, 13.086], [2.027, 7.555, 13.07], [2.039, 10.571, 13.074], [2.045, 13.599, 13.068], [2.04, 16.62, 13.072], [4.075, 16.615, 13.025], [4.074, 19.632, 13.046], [4.072, 1.506, 13.049], [4.066, 4.54, 13.035], [4.062, 7.565, 13.024], [4.074, 10.58, 13.038], [4.08, 13.582, 13.019], [4.071, 18.13, 11.514], [4.071, 0.0, 11.514], [4.071, 3.022, 11.514], [4.071, 6.043, 11.514], [4.071, 9.065, 11.514], [4.071, 12.087, 11.514], [4.071, 15.108, 11.514], [2.035, 15.108, 11.486], [2.035, 18.13, 11.486], [2.035, 0.0, 11.486], [2.035, 3.022, 11.486], [2.035, 6.043, 11.486], [2.035, 9.065, 11.486], [2.035, 12.087, 11.486], [2.035, 16.619, 9.967], [2.035, 19.641, 9.967], [2.035, 1.511, 9.967], [2.035, 4.532, 9.967], [2.035, 7.554, 9.967], [2.035, 10.576, 9.967], [2.035, 13.598, 9.967], [0.0, 13.598, 10.01], [0.0, 16.619, 10.01], [0.0, 19.641, 10.01], [0.0, 1.511, 10.01], [0.0, 4.532, 10.01], [0.0, 7.554, 10.01], [0.0, 10.576, 10.01], [4.071, 15.108, 8.428], [4.071, 18.13, 8.428], [4.071, 0.0, 8.428], [4.071, 3.022, 8.428], [4.071, 6.043, 8.428], [4.071, 9.065, 8.428], [4.071, 12.087, 8.428], [2.035, 12.087, 8.465], [2.035, 15.108, 8.465], [2.035, 18.13, 8.465], [2.035, 0.0, 8.465], [2.035, 3.022, 8.465], [2.035, 6.043, 8.465], [2.035, 9.065, 8.465], [2.035, 13.598, 7.172], [2.035, 16.619, 7.172], [2.035, 19.641, 7.172], [2.035, 1.511, 7.172], [2.035, 4.532, 7.172], [2.035, 7.554, 7.172], [2.035, 10.576, 7.172], [4.071, 10.576, 7.0], [4.071, 13.598, 7.0], [4.071, 16.619, 7.0], [4.071, 19.641, 7.0], [4.071, 1.511, 7.0], [4.071, 4.532, 7.0], [4.071, 7.554, 7.0]]}, "structure_after_dft": {"cell_A": [[4.071, 0.0, 0.0], [0.0, 21.152, 0.0], [0.0, 0.0, 25.87]], "symbols": ["Sb", "Sb", "Sb", "Sb", "Sb", "Sb", "Sb", "Sb", "Sb", "Sb", "Sb", "Sb", "Ti", "Ti", "Ti", "Ti", "Ti", "Ti", "Ti", "N", "N", "N", "N", "N", "N", "N", "Ti", "Ti", "Ti", "Ti", "Ti", "Ti", "Ti", "N", "N", "N", "N", "N", "N", "N", "Ti", "Ti", "Ti", "Ti", "Ti", "Ti", "Ti", "N", "N", "N", "N", "N", "N", "N", "Ti", "Ti", "Ti", "Ti", "Ti", "Ti", "Ti", "N", "N", "N", "N", "N", "N", "N", "Ti", "Ti", "Ti", "Ti", "Ti", "Ti", "Ti", "N", "N", "N", "N", "N", "N", "N", "Ti", "Ti", "Ti", "Ti", "Ti", "Ti", "Ti", "N", "N", "N", "N", "N", "N", "N"], "positions_A": [[4.066, 16.466, 16.864], [6.099, 16.353, 18.812], [4.071, 19.633, 16.871], [6.106, 19.636, 18.766], [4.078, 22.812, 16.864], [6.116, 22.925, 18.81], [4.138, 26.054, 16.883], [6.169, 25.98, 18.778], [3.227, 29.125, 16.955], [5.009, 31.298, 16.929], [4.013, 34.37, 16.874], [6.051, 34.446, 18.771], [0.0, 0.016, 14.454], [-0.001, 3.044, 14.449], [-0.02, 6.104, 14.444], [-0.0, 9.066, 14.441], [0.022, 12.029, 14.44], [0.0, 15.086, 14.449], [0.0, 18.114, 14.452], [2.035, 18.125, 14.451], [2.036, 0.005, 14.451], [2.034, 3.04, 14.445], [2.017, 6.064, 14.421], [2.037, 9.068, 14.339], [2.058, 12.066, 14.419], [2.037, 15.09, 14.446], [2.035, 19.64, 13.112], [2.035, 1.522, 13.105], [2.031, 4.551, 13.108], [2.023, 7.561, 13.073], [2.049, 10.57, 13.07], [2.04, 13.58, 13.108], [2.036, 16.607, 13.105], [4.072, 16.603, 13.051], [4.071, 19.641, 13.062], [4.07, 1.527, 13.052], [4.066, 4.561, 13.057], [4.064, 7.572, 13.023], [4.079, 10.559, 13.021], [4.077, 13.57, 13.055], [4.071, 18.13, 11.563], [4.071, 0.0, 11.563], [4.071, 3.022, 11.563], [4.071, 6.043, 11.563], [4.071, 9.065, 11.563], [4.071, 12.087, 11.563], [4.071, 15.108, 11.563], [2.035, 15.108, 11.5], [2.035, 18.13, 11.5], [2.035, 0.0, 11.5], [2.035, 3.022, 11.5], [2.035, 6.043, 11.5], [2.035, 9.065, 11.5], [2.035, 12.087, 11.5], [2.035, 16.619, 9.983], [2.035, 19.641, 9.983], [2.035, 1.511, 9.983], [2.035, 4.532, 9.983], [2.035, 7.554, 9.983], [2.035, 10.576, 9.983], [2.035, 13.598, 9.983], [0.0, 13.598, 10.028], [0.0, 16.619, 10.028], [0.0, 19.641, 10.028], [0.0, 1.511, 10.028], [0.0, 4.532, 10.028], [0.0, 7.554, 10.028], [0.0, 10.576, 10.028], [4.071, 15.108, 8.415], [4.071, 18.13, 8.415], [4.071, 0.0, 8.415], [4.071, 3.022, 8.415], [4.071, 6.043, 8.415], [4.071, 9.065, 8.415], [4.071, 12.087, 8.415], [2.035, 12.087, 8.494], [2.035, 15.108, 8.494], [2.035, 18.13, 8.494], [2.035, 0.0, 8.494], [2.035, 3.022, 8.494], [2.035, 6.043, 8.494], [2.035, 9.065, 8.494], [2.035, 13.598, 7.187], [2.035, 16.619, 7.187], [2.035, 19.641, 7.187], [2.035, 1.511, 7.187], [2.035, 4.532, 7.187], [2.035, 7.554, 7.187], [2.035, 10.576, 7.187], [4.071, 10.576, 7.027], [4.071, 13.598, 7.027], [4.071, 16.619, 7.027], [4.071, 19.641, 7.027], [4.071, 1.511, 7.027], [4.071, 4.532, 7.027], [4.071, 7.554, 7.027]]}}, {"contact_thickness": "7 planes", "contact_strains": [0.0115, -0.0365], "area_A2": 86.1, "weight": 0.5, "values": {"electron_barrier_eV": 0.719, "hole_barrier_eV": 0.75, "work_function_of_slab_underside_eV": 3.093, "vacuum_level_change_on_adding_sheet_eV": 0.859, "rigid_work_of_separation_J_per_m2": 2.223, "spacing_between_outer_planes_A": 2.453}, "largest_force_eV_per_A": 0.094, "structure_from_learned_potential": {"cell_A": [[4.071, 0.0, 0.0], [0.0, 21.152, 0.0], [0.0, 0.0, 27.384]], "symbols": ["Sb", "Sb", "Sb", "Sb", "Sb", "Sb", "Sb", "Sb", "Sb", "Sb", "Sb", "Sb", "Ti", "Ti", "Ti", "Ti", "Ti", "Ti", "Ti", "N", "N", "N", "N", "N", "N", "N", "Ti", "Ti", "Ti", "Ti", "Ti", "Ti", "Ti", "N", "N", "N", "N", "N", "N", "N", "Ti", "Ti", "Ti", "Ti", "Ti", "Ti", "Ti", "N", "N", "N", "N", "N", "N", "N", "Ti", "Ti", "Ti", "Ti", "Ti", "Ti", "Ti", "N", "N", "N", "N", "N", "N", "N", "Ti", "Ti", "Ti", "Ti", "Ti", "Ti", "Ti", "N", "N", "N", "N", "N", "N", "N", "Ti", "Ti", "Ti", "Ti", "Ti", "Ti", "Ti", "N", "N", "N", "N", "N", "N", "N", "Ti", "Ti", "Ti", "Ti", "Ti", "Ti", "Ti", "N", "N", "N", "N", "N", "N", "N"], "positions_A": [[4.128, 16.252, 18.333], [6.174, 16.017, 20.249], [4.072, 19.503, 18.446], [6.107, 19.426, 20.346], [4.087, 22.671, 18.402], [6.123, 22.801, 20.384], [4.096, 25.853, 18.392], [6.126, 25.822, 20.313], [3.501, 29.008, 18.424], [5.46, 30.505, 19.749], [4.407, 33.164, 18.661], [6.421, 34.13, 20.378], [0.003, -0.015, 15.967], [-0.002, 3.027, 15.96], [-0.019, 6.056, 15.933], [0.002, 9.03, 15.91], [0.016, 12.089, 15.866], [0.012, 15.119, 15.873], [0.009, 18.109, 15.965], [2.045, 18.117, 15.945], [2.04, -0.007, 15.951], [2.036, 3.027, 15.947], [2.019, 6.054, 15.945], [2.008, 9.073, 15.926], [2.068, 12.079, 15.94], [2.049, 15.095, 15.918], [2.04, 19.634, 14.598], [2.036, 1.51, 14.599], [2.029, 4.537, 14.591], [2.026, 7.553, 14.574], [2.04, 10.57, 14.579], [2.048, 13.598, 14.573], [2.043, 16.62, 14.576], [4.078, 16.614, 14.542], [4.075, 19.633, 14.561], [4.071, 1.505, 14.564], [4.065, 4.538, 14.553], [4.062, 7.564, 14.541], [4.076, 10.577, 14.554], [4.083, 13.583, 14.536], [4.071, 18.13, 13.032], [4.071, 0.0, 13.032], [4.071, 3.022, 13.032], [4.071, 6.043, 13.032], [4.071, 9.065, 13.032], [4.071, 12.087, 13.032], [4.071, 15.108, 13.032], [2.035, 15.108, 12.996], [2.035, 18.13, 12.996], [2.035, 0.0, 12.996], [2.035, 3.022, 12.996], [2.035, 6.043, 12.996], [2.035, 9.065, 12.996], [2.035, 12.087, 12.996], [2.035, 16.619, 11.5], [2.035, 19.641, 11.5], [2.035, 1.511, 11.5], [2.035, 4.532, 11.5], [2.035, 7.554, 11.5], [2.035, 10.576, 11.5], [2.035, 13.598, 11.5], [0.0, 13.598, 11.501], [0.0, 16.619, 11.501], [0.0, 19.641, 11.501], [0.0, 1.511, 11.501], [0.0, 4.532, 11.501], [0.0, 7.554, 11.501], [0.0, 10.576, 11.501], [4.071, 15.108, 9.967], [4.071, 18.13, 9.967], [4.071, 0.0, 9.967], [4.071, 3.022, 9.967], [4.071, 6.043, 9.967], [4.071, 9.065, 9.967], [4.071, 12.087, 9.967], [2.035, 12.087, 10.012], [2.035, 15.108, 10.012], [2.035, 18.13, 10.012], [2.035, 0.0, 10.012], [2.035, 3.022, 10.012], [2.035, 6.043, 10.012], [2.035, 9.065, 10.012], [2.035, 13.598, 8.432], [2.035, 16.619, 8.432], [2.035, 19.641, 8.432], [2.035, 1.511, 8.432], [2.035, 4.532, 8.432], [2.035, 7.554, 8.432], [2.035, 10.576, 8.432], [4.071, 10.576, 8.464], [4.071, 13.598, 8.464], [4.071, 16.619, 8.464], [4.071, 19.641, 8.464], [4.071, 1.511, 8.464], [4.071, 4.532, 8.464], [4.071, 7.554, 8.464], [0.0, 12.087, 7.172], [0.0, 15.108, 7.172], [0.0, 18.13, 7.172], [0.0, 0.0, 7.172], [0.0, 3.022, 7.172], [0.0, 6.043, 7.172], [0.0, 9.065, 7.172], [2.035, 9.065, 7.0], [2.035, 12.087, 7.0], [2.035, 15.108, 7.0], [2.035, 18.13, 7.0], [2.035, 0.0, 7.0], [2.035, 3.022, 7.0], [2.035, 6.043, 7.0]]}, "structure_after_dft": {"cell_A": [[4.071, 0.0, 0.0], [0.0, 21.152, 0.0], [0.0, 0.0, 27.384]], "symbols": ["Sb", "Sb", "Sb", "Sb", "Sb", "Sb", "Sb", "Sb", "Sb", "Sb", "Sb", "Sb", "Ti", "Ti", "Ti", "Ti", "Ti", "Ti", "Ti", "N", "N", "N", "N", "N", "N", "N", "Ti", "Ti", "Ti", "Ti", "Ti", "Ti", "Ti", "N", "N", "N", "N", "N", "N", "N", "Ti", "Ti", "Ti", "Ti", "Ti", "Ti", "Ti", "N", "N", "N", "N", "N", "N", "N", "Ti", "Ti", "Ti", "Ti", "Ti", "Ti", "Ti", "N", "N", "N", "N", "N", "N", "N", "Ti", "Ti", "Ti", "Ti", "Ti", "Ti", "Ti", "N", "N", "N", "N", "N", "N", "N", "Ti", "Ti", "Ti", "Ti", "Ti", "Ti", "Ti", "N", "N", "N", "N", "N", "N", "N", "Ti", "Ti", "Ti", "Ti", "Ti", "Ti", "Ti", "N", "N", "N", "N", "N", "N", "N"], "positions_A": [[4.059, 16.434, 18.378], [6.094, 16.29, 20.33], [4.066, 19.597, 18.388], [6.101, 19.603, 20.281], [4.083, 22.759, 18.374], [6.121, 22.853, 20.318], [4.15, 25.963, 18.392], [6.179, 25.921, 20.286], [3.532, 29.048, 18.48], [5.332, 31.225, 18.252], [4.01, 34.338, 18.379], [6.043, 34.397, 20.279], [0.0, 0.009, 15.974], [0.001, 3.034, 15.967], [-0.018, 6.1, 15.974], [-0.015, 9.055, 15.943], [0.025, 12.018, 15.952], [0.002, 15.078, 15.967], [0.001, 18.109, 15.973], [2.036, 18.12, 15.95], [2.036, -0.0, 15.951], [2.035, 3.031, 15.947], [2.021, 6.052, 15.926], [2.026, 9.083, 15.86], [2.057, 12.059, 15.915], [2.039, 15.088, 15.943], [2.036, 19.637, 14.594], [2.035, 1.514, 14.588], [2.032, 4.54, 14.595], [2.021, 7.553, 14.574], [2.042, 10.571, 14.537], [2.042, 13.58, 14.592], [2.037, 16.607, 14.59], [4.072, 16.601, 14.566], [4.071, 19.636, 14.575], [4.07, 1.521, 14.563], [4.066, 4.553, 14.57], [4.06, 7.565, 14.538], [4.074, 10.559, 14.525], [4.077, 13.566, 14.566], [4.071, 18.13, 13.065], [4.071, 0.0, 13.065], [4.071, 3.022, 13.065], [4.071, 6.043, 13.065], [4.071, 9.065, 13.065], [4.071, 12.087, 13.065], [4.071, 15.108, 13.065], [2.035, 15.108, 13.006], [2.035, 18.13, 13.006], [2.035, 0.0, 13.006], [2.035, 3.022, 13.006], [2.035, 6.043, 13.006], [2.035, 9.065, 13.006], [2.035, 12.087, 13.006], [2.035, 16.619, 11.532], [2.035, 19.641, 11.532], [2.035, 1.511, 11.532], [2.035, 4.532, 11.532], [2.035, 7.554, 11.532], [2.035, 10.576, 11.532], [2.035, 13.598, 11.532], [0.0, 13.598, 11.52], [0.0, 16.619, 11.52], [0.0, 19.641, 11.52], [0.0, 1.511, 11.52], [0.0, 4.532, 11.52], [0.0, 7.554, 11.52], [0.0, 10.576, 11.52], [4.071, 15.108, 9.983], [4.071, 18.13, 9.983], [4.071, 0.0, 9.983], [4.071, 3.022, 9.983], [4.071, 6.043, 9.983], [4.071, 9.065, 9.983], [4.071, 12.087, 9.983], [2.035, 12.087, 10.036], [2.035, 15.108, 10.036], [2.035, 18.13, 10.036], [2.035, 0.0, 10.036], [2.035, 3.022, 10.036], [2.035, 6.043, 10.036], [2.035, 9.065, 10.036], [2.035, 13.598, 8.44], [2.035, 16.619, 8.44], [2.035, 19.641, 8.44], [2.035, 1.511, 8.44], [2.035, 4.532, 8.44], [2.035, 7.554, 8.44], [2.035, 10.576, 8.44], [4.071, 10.576, 8.493], [4.071, 13.598, 8.493], [4.071, 16.619, 8.493], [4.071, 19.641, 8.493], [4.071, 1.511, 8.493], [4.071, 4.532, 8.493], [4.071, 7.554, 8.493], [0.0, 12.087, 7.191], [0.0, 15.108, 7.191], [0.0, 18.13, 7.191], [0.0, 0.0, 7.191], [0.0, 3.022, 7.191], [0.0, 6.043, 7.191], [0.0, 9.065, 7.191], [2.035, 9.065, 7.035], [2.035, 12.087, 7.035], [2.035, 15.108, 7.035], [2.035, 18.13, 7.035], [2.035, 0.0, 7.035], [2.035, 3.022, 7.035], [2.035, 6.043, 7.035]]}}], "notes_on_the_results": {"notes": ["a bond in the sheet has changed by over 10%, so the barriers only say where the free sheet's edges would lie"]}, "run_times": ["starting structure from the learned potential PET-MAD, 2 runs (96 to 110 atoms): 108 to 126 s each on 16 vCPUs (AMD EPYC, Intel Xeon).", "r²SCAN+rVV10 relaxation in our DFT code, 2 runs (96 to 110 atoms): 951 to 1,171 s each on 60 vCPUs (AMD EPYC).", "r²SCAN+rVV10 single point in our DFT code, 2 runs (96 to 110 atoms): 158 to 247 s each on 60 vCPUs (AMD EPYC).", "r²SCAN+rVV10 single points on the whole and its two parts in our DFT code, 2 runs (96 to 110 atoms): 162 to 173 s each on 60 vCPUs (AMD EPYC)."]}